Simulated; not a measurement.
{"property": "XPS core-level shifts at a defect", "host": "In₀.₅Ga₀.₅As, with In and Ga in alternate (001) planes (the real alloy is mostly random)", "formula": "InGaAs2", "space_group": "P-4m2", "defect": "Zn on a site of Ga next to an interstitial H", "symbol": "Zn_Ga–H_i(0)", "charge": 0, "series": ["Core-level shifts of Zn in In₀.₅Ga₀.₅As, with In and Ga in alternate (001) planes (the real alloy is mostly random)", "Core-level shifts of the host's atoms around a guest on a site of Ga next to an interstitial H in In₀.₅Ga₀.₅As, with In and Ga in alternate (001) planes (the real alloy is mostly random)"], "method": "Every value is calculated by DFT, and not measured, in the plane-wave PAW program VASP 6.6.1. The cell has 216 sites, on a lattice from r²SCAN in our DFT code, with one mean-value k-point, a cutoff of 410 eV, a finer grid for the density than usual and the PAW files As_GW, Ga_GW, H, In and Zn. The start is the lowest state of this charge in an earlier search of many sites, shapes and spins, in r²SCAN and HSE06. Its relaxation is in the meta-GGA r²SCAN, as a closed shell. That state's bonds, charges and core levels are used to choose at most three atoms, within 5.5 Å of the defect. On that structure, r²SCAN, the screened hybrid HSE06 and the GGA PBEsol give each one's binding energy as the difference of two total energies (ΔSCF), without and with a whole core hole. Its electron leaves the cell, the valence electrons relax, and the atoms and the other core electrons are held. The hole has no spin, and there is no spin–orbit coupling. Such an energy holds a constant of the PAW file, so only its shift is given, from a reference in the same supercell. Our own code aligns each cell with the perfect one by its far atoms' core levels, and takes out the potential of a charged defect's images, as Kumagai and Oba's point charges (Phys. Rev. B 89, 195205) in the crystal's calculated static permittivity. Bader charges are from critic2, with the smooth valence density summed in the whole density's basins, so they can differ from all-electron ones. The warm-ups start from neutral atoms' density, which in a charged cell draws a harmless warning from VASP's mixer (BRMIX).", "definitions": "A positive shift is to a higher binding energy. It's that between two peaks of one sample, with one Fermi level, in the limit of few defects. A defect that moves the Fermi level also moves all the peaks together, which isn't counted. A charged defect's own potential is counted, with no screening by free carriers or by a nearby defect of the other sign. The initial-state part is from the Kohn–Sham core level in the ground state, and the screening part is the rest, which is negative where the electrons screen the hole better than at the reference. The final state is the one that an SCF with a closed shell reached, and there are no satellites, widths or intensities. Few atoms lie beside a dilute defect, so a shift doesn't show that its peak could be seen. A small v is a vacancy.", "lab_check": "This method missed its lab check, whose mark was a mean miss of 25%. On 36 shifts of a host's atom with one or two known bonds changed, r²SCAN's mean miss was 0.63 eV, or 56% of the measured shifts' mean size (59% in HSE06 and 52% in PBEsol). Of the 34 that were measured at 0.3 eV or more, it gave 33 the right sign and 1 almost no shift, but it gave the smaller shift of Si–H in silicon the wrong sign. All are lines of O, C, Si, Ge or As, so no metal's line was checked, and none was measured at a lone defect in a bulk crystal. They are of the same bond at a surface, at an interface or in a film, where its strain, screening and charge differ. Our shift was too large in 13 of the 14 where our defect was charged (mostly O–H), and too small in 15 of the 22 where it was neutral. On 6 shifts between two forms of a guest, mostly in heavily doped or implanted samples, r²SCAN's mean miss was 2.55 eV (89%), with every sign right. Most of that miss is from two shifts in SiO₂ between forms of opposite charge, which it made about 2.5 times too large.", "known_error": "In our tests in r²SCAN, a cell about twice as large moved 35 shifts at 16 charged defects by a mean 0.02 eV (1.5% of their mean size) and at most 0.08, and 12 shifts at 6 neutral ones by a mean 0.04 eV (6%) and at most 0.15, at a deep defect in silicon. A cutoff of 600 eV with harder PAW files for the light elements moved 20 shifts by a mean 0.01 eV (0.7%). Like atoms' core levels in the perfect cells differ by up to 0.04 eV, and mostly by under 0.01, so a shift of under 0.1 eV means little. Searching 61 defects again, with three times the random moves, found a lower state at 7 of their 183 stable charges (4%).", "notes": ["H has no core level.", "With one k-point, atoms that should be alike beside a deep defect in silicon can differ in their places and shifts, and the most shifted of them is the one given. This host's narrow gap probably gives it the same error.", "This PAW file for As freezes the shallow 3d shell that holds the hole, which can put its shifts off, above all beside O or F. "], "lines": [{"line": "Zn 2p", "atom": "Zn1", "which": "the defect's own Zn", "neighbours_in_r²SCAN": "3 As at 2.39 to 2.42 Å", "Bader_charge_in_r²SCAN_e": 0.56, "against": "the line of Zn_Ga(-1) in the same crystal", "shift_eV": {"r²SCAN": 0.71, "HSE06": 0.72, "PBEsol": 0.63}, "agreement_between_methods": "The three methods agree on the sign. They span 0.09 eV, or 13% of their mean size.", "parts_in_r²SCAN_eV": {"initial_state": 0.67, "screening": 0.04}, "alignment_and_images_included_in_r²SCAN_eV": 0.16, "reference_sites_in_r²SCAN": [{"neighbours": "4 As at 2.47 Å", "Bader_charge_e": 0.58}]}, {"line": "As 3d", "atom": "As3", "which": "an As that is bonded to H, and is on or near a site of its own, 1.5 Å from the nearest part of the defect", "neighbours_in_r²SCAN": "1 H at 1.52 Å, 1 Ga at 2.46 Å and 2 In at 2.64 Å", "Bader_charge_in_r²SCAN_e": -0.27, "against": "the line of As in the perfect crystal", "shift_eV": {"r²SCAN": 0.51, "HSE06": 0.52, "PBEsol": 0.42}, "agreement_between_methods": "The three methods agree on the sign. They span 0.10 eV, or 21% of their mean size.", "parts_in_r²SCAN_eV": {"initial_state": 0.32, "screening": 0.19}, "alignment_and_images_included_in_r²SCAN_eV": -0.01, "reference_sites_in_r²SCAN": [{"neighbours": "2 Ga at 2.48 Å and 2 In at 2.63 Å", "Bader_charge_e": -0.69}]}, {"line": "As 3d", "atom": "As4", "which": "of the As at and around the defect, the one with the largest negative initial-state shift, which is on or near a site of its own, 2.4 Å from the nearest part of the defect", "neighbours_in_r²SCAN": "1 Zn at 2.39 Å, 1 Ga at 2.45 Å and 2 In at 2.61 Å", "Bader_charge_in_r²SCAN_e": -0.71, "against": "the line of As in the perfect crystal", "shift_eV": {"r²SCAN": -0.18, "HSE06": -0.2, "PBEsol": -0.16}, "agreement_between_methods": "The three methods agree on the sign. They span 0.04 eV, or 22% of their mean size.", "parts_in_r²SCAN_eV": {"initial_state": -0.22, "screening": 0.04}, "alignment_and_images_included_in_r²SCAN_eV": -0.01, "reference_sites_in_r²SCAN": [{"neighbours": "2 Ga at 2.48 Å and 2 In at 2.63 Å", "Bader_charge_e": -0.69}]}], "structure_in_r²SCAN": {"shape": "One Zn lies 0.57 Å from a 4-fold site of Ga, with 1 H at 2.00 Å and 3 As at 2.39 to 2.42 Å. One H lies between the sites, with 1 As at 1.52 Å. Those two atoms are 2.00 Å apart.", "largest_force_eV_per_Å": 0.03, "triplet_above_the_closed_shell_at_this_structure_and_k_point_eV": 1.2, "nearest_and_most_shifted_atoms": {"columns": "atom, x, y and z (Å from the defect's middle), Bader charge (e), and initial-state shift (eV; As 3d, Ga 2p, In 3d and Zn 2p) from its own site in the perfect crystal, or for one of the defect's own atoms from its reference. The initial-state shifts of Ga and In are rough here, with the d shell frozen, which has moved them by up to 0.6 eV, or more than their size", "rows": ["Zn1 0.893 -0.001 0.453 +0.56 +0.67", "H2 -0.892 0.001 -0.453 -0.26 –", "As3 -2.067 -0.001 -1.424 -0.27 +0.32", "As4 2.594 0.001 -1.230 -0.71 -0.22", "As5 0.410 2.108 1.530 -0.71 -0.17", "As6 0.410 -2.115 1.527 -0.71 -0.18", "Ga7 -3.930 -0.006 0.191 +0.68 -0.05", "In8 -1.690 2.175 -2.865 +0.70 +0.06", "In9 -1.688 -2.177 -2.864 +0.70 +0.07", "Ga10 4.626 -0.006 0.134 +0.68 -0.12", "In11 2.479 -2.110 3.134 +0.70 -0.05", "In12 2.480 2.107 3.136 +0.70 -0.05", "As13 -3.758 2.071 1.522 -0.69 +0.03", "As14 -3.759 -2.082 1.522 -0.69 +0.03", "In15 2.513 -2.085 -2.791 +0.71 -0.03", "In16 2.513 2.086 -2.793 +0.71 -0.03", "As17 0.426 2.068 -4.401 -0.69 +0.05"]}, "references": {"Zn_Ga(-1)": "One Zn lies on a 4-fold site of Ga, with 4 As at 2.47 Å."}, "primitive_cell_Å": ["4.1530 0.0000 0.0000", "0.0000 4.1530 0.0000", "0.0000 0.0000 5.9224"], "supercell_matrix": [[3, -3, 0], [3, 3, 0], [0, 0, 3]], "nearest_image_Å": 17.6}, "run_times": ["r²SCAN relaxation in VASP, with core levels and a triplet's single point, 2 runs (216 to 217 atoms): 1,536 to 2,309 s each on 16 vCPUs (AMD EPYC).", "r²SCAN relaxation of the perfect cell in VASP, with core levels (216 atoms): 1,506 s on 16 vCPUs (AMD EPYC).", "r²SCAN single point in VASP, and its Bader charges in critic2, 3 runs (216 to 217 atoms): 931 to 1,458 s each on 16 vCPUs (AMD EPYC, Intel Xeon).", "r²SCAN single points without a core hole and with each, in VASP, from a semilocal warm-up, 3 runs (216 to 217 atoms): 1,099 to 5,450 s each on 16 vCPUs (AMD EPYC, Intel Xeon).", "HSE06 single point without a core hole, in VASP, from a semilocal warm-up, 3 runs (216 to 217 atoms): 2,617 to 3,449 s each on 16 vCPUs (AMD EPYC, Intel Xeon).", "HSE06 single point with a core hole, in VASP, from a semilocal warm-up, 5 runs (216 to 217 atoms): 2,317 to 3,953 s each on 16 vCPUs (AMD EPYC, Intel Xeon).", "PBEsol single points without a core hole and with each, in VASP, from a semilocal warm-up, 3 runs (216 to 217 atoms): 422 to 1,661 s each on 16 vCPUs (AMD EPYC, Intel Xeon).", "PBEsol single point without a core hole, in VASP, from a semilocal warm-up (216 atoms): 262 s on 16 vCPUs (AMD EPYC)."]}